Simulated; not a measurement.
{"formula": "PbS", "space_group": "Fm-3m", "property": "the electronic and static permittivities, Born charges and optical vibrations at Γ", "method": {"name": "the dielectric response, starting from the crystal as relaxed in r²SCAN+rVV10", "program": "our DFT code", "run_in": "r²SCAN+rVV10", "as_run": ["Our DFT code calculated the response to a field by perturbation theory in r²SCAN, and the vibrations at Γ from displacements in r²SCAN+rVV10, for the relaxed crystal."], "by_quantity": ["birefringence: r²SCAN, of the electrons alone, at long wavelengths; in size", "electronic permittivity: r²SCAN", "refractive index: r²SCAN, of the electrons alone, at long wavelengths"], "in_general": "Perturbation theory gives the electronic permittivity and, except in most magnets, the Born charges. Where it can't take the ground state's functional, another stands in. Harmonic vibrations give the ions' part. Against measurements, r²SCAN's electronic permittivity was typically 5% off (HSE06's 2%), at worst 31% high or 66% low, and the top frequency 3%. Across 120 crystals, r²SCAN's static permittivity was typically 4% off below 20, and 21% above. Our DFT code gives the electrons' response and force constants. A repeat uses VASP. Our own scripts take slopes where runs give only forces or Berry phases, impose symmetry and sum rules, find the modes, and apply Gonze and Lee's formulas."}, "notes": ["Our DFT code calculated the response to a field by perturbation theory in r²SCAN, and the vibrations at Γ from displacements in r²SCAN+rVV10, for the relaxed crystal."], "caution": "Some of these results are doubtful; see the notes after them.", "values": {"electronic_permittivity": "14.36 (in r²SCAN)", "static_permittivity": 193.4, "refractive_index": "3.789 (in r²SCAN)", "birefringence": "0 (in r²SCAN)", "lowest_optical_vibration_at_Γ_in_cm⁻¹": 61, "highest_vibration_at_Γ_without_the_longitudinal_shift_in_cm⁻¹": 61, "highest_vibration_at_Γ_with_the_longitudinal_shift_in_cm⁻¹": 225}, "structure": {"cell": {"a": 5.941}, "sites": [["Pb", "4a", 0, 0, 0], ["S", "4b", 0.5, 0.5, 0.5]], "relaxed_in": "r²SCAN+rVV10", "starting_structure": "a measured one from the Crystallography Open Database"}, "notes_on_the_results": {"notes": ["Electronic permittivity ε∞, with the ions held: 14.36. Well below the gap and above the vibrations, the mean gives a refractive index of 3.789. In r²SCAN, whose gaps are usually too narrow, the least direct gap is only 0.59 eV, and spin–orbit coupling is left out, so the index and the figures that follow from it may be far off.", "Born charges in e, as means over directions: Pb +4.47, S −4.47.", "Static permittivity, with the ions free and the cell held: 193. The ions' part comes from the vibration at 61 cm⁻¹, whose kinetic energy is 87% S and 13% Pb.", "Optical vibrations at Γ, without the longitudinal shift, in cm⁻¹: 61* (×3). Those marked * are infrared-active. With the field that a long polar wave brings, the highest frequency in any direction is 225 cm⁻¹."], "on_the_method": {"caveats": ["In r²SCAN, whose gaps are usually too narrow, the least direct gap is only 0.59 eV, and spin–orbit coupling is left out, so the index and the figures that follow from it may be far off."]}}, "run_times": {"this_calculation": ["Our DFT code, r²SCAN+rVV10 finite-difference Γ-point phonons with their ground state (2 atoms, 9×9×9 k-mesh): 15 s on 4 vCPUs (Intel Xeon).", "Our DFT code, r²SCAN+rVV10 finite-difference Γ-point phonons with their ground state (2 atoms, 14×14×14 k-mesh): 6 s on 16 vCPUs (Intel Xeon).", "Our DFT code, r²SCAN DFPT permittivity and Born charges with their ground state (2 atoms, 9×9×9 k-mesh, 12×12×12 non-uniform k-mesh for the field's response in a reduced basis): 71 s on 4 vCPUs (Intel Xeon).", "Together these used 7.3 vCPU-minutes."]}}